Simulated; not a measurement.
{"formula": "LiBeSb", "space_group": "P6_3mc", "property": "dielectric response", "method": {"name": "r²SCAN perturbation theory, at 0 K", "program": "dft", "known_error": "In our tests against measurements, in r²SCAN, electronic permittivities of main-group and closed-shell compounds were typically 4% too high (65 crystals), and static ones under 20 were 4% off (85, mostly measured at room temperature)."}, "notes": ["In our tests on crystals that have gaps under 1.5 eV and no Pb or Bi, the electronic permittivity was up to 40% off.", "The indices and the reflectance, at normal incidence, hold well below the gap and above the vibrations, and the polarisability is by Clausius and Mossotti's relation. A single permittivity is a mean over directions, and the single index and the reflectance follow from the mean electronic permittivity. The principal indices are listed lowest first, and the birefringence is their spread.", "Tensors have x along a and y in the plane of a and b, and a Born tensor is that of the atom at its site's listed position, with a row for each direction of the field.", "The listed frequencies are harmonic, at Γ and transverse, with each degenerate set given once. Stability away from Γ wasn't calculated.", "The static permittivity is for a cell that keeps its shape, so it leaves out any part from a piezoelectric strain.", "The values leave out spin–orbit coupling.", "The remaining notes are on the crystal's structure and ground state.", "A real form can lie above another if it is made at high pressure or temperature. DFT can also misrank two forms, as r²SCAN puts rutile above anatase, and hcp Co above bcc.", "With spin–orbit coupling a gap in r²SCAN is usually too narrow, so it needn't be nearer the real one than the gap without."], "caution": "Some of these results are doubtful; see the notes after them.", "structure": {"cell": {"a": 4.162, "c": 6.768}, "sites": [["Li", "2a", 0, 0, 0], ["Be", "2b", "1/3", "2/3", 0.1484], ["Sb", "2b", "1/3", "2/3", 0.7649]], "relaxed_in": "r²SCAN", "starting_structure": "a measured one from the Crystallography Open Database"}, "values": {"static_permittivity": 16.9, "electronic_permittivity": 11.7, "ionic_permittivity": 5.19, "refractive_index": 3.43, "principal_refractive_indices": [3.384, 3.384, 3.507], "birefringence": 0.123, "reflectance_below_the_gap": 0.3, "electronic_polarisability_Å3_per_formula_unit": 9.47, "static_permittivity_tensor": [[16.4, 0, 0], [0, 16.4, 0], [0, 0, 17.9]], "electronic_permittivity_tensor": [[11.4, 0, 0], [0, 11.4, 0], [0, 0, 12.3]], "born_charges_e": [{"site": "Li", "mean": 1.37, "tensor": [[1.4, 0, 0], [0, 1.4, 0], [0, 0, 1.3]]}, {"site": "Be", "mean": 0.83, "tensor": [[0.85, 0, 0], [0, 0.85, 0], [0, 0, 0.79]]}, {"site": "Sb", "mean": -2.2, "tensor": [[-2.25, 0, 0], [0, -2.25, 0], [0, 0, -2.09]]}], "infrared_active_frequencies_cm-1": [221, 274, 375, 457], "permittivity_that_each_adds": [1.64, 3.22, 0.23, 0.09], "other_optical_frequencies_cm-1": [96, 152, 254, 297, 428, 441], "highest_polar_longitudinal_frequency_cm-1": 461}, "ground_state": {"method": "r²SCAN", "program": "dft", "energy_above_hull_meV_per_atom": 15, "magnetic_order": "none"}, "notes_on_the_results": {"notes": ["The k-mesh may be coarse for the vibrations. It wasn't refined further, since a small error in their forces would change the static permittivity by under 4%.", "The least direct gap is only 1.50 eV in r²SCAN, whose gaps are usually too narrow, so the electronic permittivity and the figures that grow with it may be too large. In our tests r²SCAN's ε∞ was 7% above measurement in GaAs, but 29% in Cu₂O, whose band edge has d states.", "Of the 5.19 that the ions add to the mean permittivity, 3.22 comes from the vibration at 274 cm⁻¹ (kinetic energy 88% Li) and 1.64 from that at 221 cm⁻¹ (95% Li). The polar vibrations' mean frequency, weighted by what each adds and taken over inverse squares, is 257 cm⁻¹.", "The lowest optical vibration's kinetic energy is 96% Sb, and the highest one's 90% Be.", "The remaining notes are on the crystal's structure and ground state.", "The crystal lies 15 meV per atom above another structure of this formula, one from the Materials Project in space group F-43m.", "Without spin–orbit coupling, a narrow gap in r²SCAN of a compound of Sb, Te, Hg or Tl can be too wide as well as too narrow."]}, "run_times": {"this_property": ["r²SCAN DFPT Γ-point phonons, permittivity and Born charges with their ground state (6 atoms, 320 k-points, 847-point k-mesh for the density and further k-points of its own for the field's response): 16 s on 16 vCPUs (AMD EPYC)."]}}